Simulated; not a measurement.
{"formula": "Li2Mg3Si2", "space_group": "R3m", "property": "electric field gradients and quadrupole couplings", "method": {"name": "r²SCAN", "program": "dft", "known_error": "In our tests on 74 crystals, 83 quadrupole couplings of various elements lay typically 10% from the measured ones, and within 25% four times in five, though small ones can be far off."}, "notes": ["The gradients are for atoms at rest. Vzz is the tensor's principal value of largest size. A coupling is the size of eQVzz/h, for the isotope's tabulated quadrupole moment Q (Stone, IAEA, INDC(NDS)-0833, 2021). A site's number counts its element's sites in the structure's order."], "caution": "The crystal's structure or ground state is in some doubt; see the notes after the results.", "structure": {"cell": {"a": 4.482, "c": 22.063}, "sites": [["Li", "3a", 0, 0, 0], ["Li", "3a", 0, 0, 0.3773], ["Mg", "3a", 0, 0, 0.1201], ["Mg", "3a", 0, 0, 0.6167], ["Mg", "3a", 0, 0, 0.8628], ["Si", "3a", 0, 0, 0.2456], ["Si", "3a", 0, 0, 0.7399]], "relaxed_in": "r²SCAN", "starting_structure": "a calculated one from the Materials Project"}, "values": {"sites": {"Li1": {"Vzz_1e21_V_per_m2": 0.025, "asymmetry": 0.0, "isotope": "7Li", "quadrupole_coupling_size_MHz": 0.024, "highest_NQR_line_MHz": 0.012}, "Li2": {"Vzz_1e21_V_per_m2": 0.082, "asymmetry": 0.0, "isotope": "7Li", "quadrupole_coupling_size_MHz": 0.079, "highest_NQR_line_MHz": 0.04}, "Mg1": {"Vzz_1e21_V_per_m2": -0.27, "asymmetry": 0.0, "Vzz_axis": "along c (along its bonds to Li and Si)", "isotope": "25Mg", "quadrupole_coupling_size_MHz": 1.3, "highest_NQR_line_MHz": 0.389}, "Mg2": {"Vzz_1e21_V_per_m2": 0.2, "asymmetry": 0.0, "Vzz_axis": "along c (towards a neighbouring Si)", "isotope": "25Mg", "quadrupole_coupling_size_MHz": 0.976, "highest_NQR_line_MHz": 0.293}, "Mg3": {"Vzz_1e21_V_per_m2": -0.82, "asymmetry": 0.0, "Vzz_axis": "along c (along its bonds to Li and Si)", "isotope": "25Mg", "quadrupole_coupling_size_MHz": 3.92, "highest_NQR_line_MHz": 1.18}, "Si1": {"Vzz_1e21_V_per_m2": -0.137, "asymmetry": 0.0}, "Si2": {"Vzz_1e21_V_per_m2": 0.52, "asymmetry": 0.0}}}, "ground_state": {"method": "r²SCAN", "program": "dft", "energy_above_hull_meV_per_atom": 11, "magnetic_order": "none"}, "notes_on_the_results": {"notes": ["The remaining notes are on the crystal's structure and ground state.", "In r²SCAN, a gap as narrow as this crystal's is often half the real one, or less."]}, "run_times": {"this_property": ["r²SCAN single point with electric field gradients (7 atoms, 338 k-points): 10 s on 4 vCPUs (Intel Xeon)."]}}